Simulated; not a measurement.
{"formula": "LaMg2Ni3", "space_group": "P6/mmm", "property": "optical response and colour of a metal", "method": {"name": "r²SCAN", "program": "dft", "known_error": "In our tests on 21 metals, its reflectance near 633 nm missed the measured one by 4 percentage points in the median, but by 19 to 28 in copper, TiN and AuAl₂, and in an earlier test by 38 in VN."}, "notes": ["The spectrum is that of independent particles, without local fields or spin–orbit coupling. The free electrons' damping isn't calculated, but taken as 0.1 eV. The transitions between bands are smeared by 0.1 eV, and their lifetimes, which would smooth peaks and dips, are left out.", "A reflectance is a flat surface's at normal incidence, and the colour is that of its mirror reflection in daylight. They and ε are means over polarisations. The film is free-standing and has that mean ε, and the sunlight is AM1.5G. The sphere is far smaller than the wavelength, and a value for a range is a mean over photon energy.", "r²SCAN misplaces the f levels of La, so the transitions from or to them are unreliable.", "The lowest plasmon is taken as the first energy at which ε₁ rises through zero with an ε₂ under 2, or under 5 if that zero is sharp. The strongest peak of energy loss can lie far higher. Over 8 eV ε₁ often grazes zero, so the plasmon can be many eV wide, and another zero could have counted. Its energy hasn't been tested against measurement."], "values": {"unscreened_plasma_energy_of_free_electrons_eV": 4.22, "least_unscreened_plasma_energy_over_polarisations_eV": 3.51, "polarisation_of_plasmon_and_onset": "along c", "lowest_plasmon_eV": 9.21, "interband_onset_eV": null, "reflectance_percent": {"450 nm": 49, "550 nm": 50, "633 nm": 50, "650 nm": 49}, "permittivity_at_633_nm": {"ε1": 1.7, "ε2": 16}, "interband_ε2": {"0.5 eV": 27, "0.75 eV": 18, "1 eV": 14, "1.25 eV": 20, "1.5 eV": 22, "2 eV": 16, "3 eV": 13, "5 eV": 5.9}, "colour_CIELAB": {"L*": 76, "a*": -1, "b*": 0, "C*": 1}, "sunlight_absorbed_by_an_opaque_piece_percent": 45, "daylight_through_a_10_nm_film_percent": 28, "width_of_hyperbolic_range_eV": 0.0, "absorption_of_a_small_sphere_in_water_um2_per_um3": {"400 to 700 nm": 17, "700 to 1350 nm": 6.6}, "mean_interband_ε2_from_800_to_2500_nm": 19}, "structure": {"cell": {"a": 5.303, "c": 4.408}, "sites": [["La", "1a", 0, 0, 0], ["Mg", "2d", "1/3", "2/3", 0.5], ["Ni", "3f", 0.5, 0, 0]], "relaxed_in": "r²SCAN", "starting_structure": "a guess, made by putting other elements into another crystal's structure, and relaxing or resizing it with learned potentials"}, "ground_state": {"method": "r²SCAN", "program": "dft", "energy_above_hull_meV_per_atom": 0, "magnetic_order": "none"}, "notes_on_the_results": {"notes": ["The free electrons' plasma energy is 4.22 eV (3.5 across c and 5.4 along c). The plasmon is given for light polarised along c, where the crystal conducts best. That polarisation's ε₁ first rises through zero at 1.68 eV, but with an ε₂ of 14 that is too damped to count as a plasmon. The lowest zero that is sharp, or has little loss, is the plasmon at 9.21 eV.", "Up to 8 eV, the mean ε₂ of the transitions between bands has local peaks of 22 at 1.5 eV and 3.8 at 6.7 eV. For light polarised along c, the ε₂ of the transitions between bands is already over 1 at 0.3 eV, the lowest energy that is looked at, so no onset is given. A clear window, in which it stays under 1 just above the plasmon, is looked for only where the plasmon lies under 5 eV.", "At 633 nm, by axis, ε is 5.1 + 16i across c and −5.2 + 18i along c. Depending on the polarisation, it reflects 45% across c and 58% along c, a contrast of 13 points.", "The absorption of a small sphere of it in water has no strong, clear peak between 0.5 and 5 eV, but rises to 84 μm² per μm³ by 5 eV. The sphere's plasmon needs ε₁ near −3.5 and a small ε₂.", "From 1.83 eV to 3.60 eV, ε₁ is negative for one polarisation and positive for another, and that is the widest of several such stretches. But to count as hyperbolic it has to be larger in size than ε₂ in both, and no such range is 0.05 eV wide. Within that stretch it comes nearest at 2.32 eV, where ε is 7.6 + 17i across c and −5.2 + 11i along c."]}, "run_times": {"this_property": ["r²SCAN single point with independent-particle optics (6 atoms, 640 k-points, 104 bands, k·p interpolation between the k-points): 71 s on 4 vCPUs (AMD EPYC)."]}}